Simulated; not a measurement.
{"property": "migration barrier of a dopant or an impurity", "host": "SrTiO3", "host_structure": "tetragonal", "guest": "Li", "defect": "interstitial Li", "charge": 1, "unpaired_electrons": 0, "choice_of_charge": "Only this charge was tried. It needn't be the stable one at a given Fermi level.", "definition": "The highest point of the lowest path that was found on which the guest can travel without end in at least one direction, counted from the defect's lowest form (a form is a relaxed local minimum), at a fixed charge and spin. As for diffusion in equilibrium, the path needn't pass through that form, though a guest that starts there has to get out of it first. The guest may take a host atom's site while that atom stays beside it (within 3.3 Å for the lowest form, unless the path has a lower one, and about 4.7 Å on the way, or 0.3 Å more in the larger cell). It leaves out the energy to form the defect, and any trapping at others.", "method": "Plane-wave PAW DFT in our DFT code, on the host's r²SCAN lattice, with the supercell fixed and all atoms free. Forms were relaxed from many starts and joined by climbing-image elastic bands, in r²SCAN at 420 eV, in 80 sites with one mean-value k-point. The search then went on from its low forms and hops in 270 sites with one mean-value k-point. In all it took 63 relaxations and 27 bands in r²SCAN. r²SCAN's barrier is from single points on the deciding structures, at 520 eV with 2×2×2 k-points. HSE06's adds to each of those the change from r²SCAN to HSE06 in the 80-site cell, where both relaxed the forms and the bands. HSE06 had no search of its own. The barrier has no spin polarisation. Single points at 420 eV, with the searches' k-points, then tested the lowest form and the highest saddle against r²SCAN's triplet and, if that lay under 2.5 eV above, against a start with opposite spins. Warnings about magnetism can come from those. A charged cell has a uniform background, and no correction, which would nearly cancel in a barrier. There is no zero-point, thermal, spin–orbit or added dispersion term.", "known_errors": "Against measured barriers of interstitials, r²SCAN missed 13 in covalent semiconductors, mostly silicon, by 0.11 eV on average (at worst 0.75 too low); 5 of H, Li and He in TiO₂, SnO₂ and In₂O₃ by 0.42 eV on average (at worst 1.15 too low); and 10 loosely measured ones, most in nitrides, by 0.43 eV on average (at worst 1.15 too low). HSE06 did about as well. None was of a halogen or in HfO₂, ZrO₂ or Al₂O₃, and a measured barrier can include trapping or be along a harder direction. The search can miss a lower form or path. A second one, with other random starts and twice the effort, moved 3 of 97 barriers by over 0.1 eV. VASP, on the same structures, came within 0.02 eV of 18 r²SCAN barriers of closed-shell defects in hosts with a gap, on average, and 0.11 at worst.", "migration_barrier_eV": {"r2SCAN": 0.72, "HSE06": 0.8}, "r2SCAN_barrier_is_for_travel": "in all three dimensions, to within about 0.05 eV", "directions": {"about": "These are r²SCAN's as relaxed, and those by extent count from form A. Directions and planes are in the conventional cell, and stand for their equivalents, which together may span more dimensions than one path does. All but the lowest had a lighter search, and so are upper bounds.", "r2SCAN_barriers_by_extent_of_travel_eV": {"within the (1 1 0) plane": 0.72, "in all three dimensions": 0.72}}, "path": {"about": "Structures and energies here are r²SCAN's as relaxed, before the final single points, and energies count from form A. A letter stands for all of a form's copies by symmetry, and a hop may be taken either way. Up to five of the lowest forms are listed, with those on the path. Other atoms than those named may lie well off their sites.", "forms": {"A": {"r2SCAN_energy_eV": 0.0, "is": "Li between the sites. Nearest to the guest are 4 O at 1.88 to 1.90 Å and 1 Sr at 2.35 Å."}, "B": {"r2SCAN_energy_eV": 0.08, "is": "Li between the sites. Nearest to the guest are 4 O at 1.89 to 1.90 Å and 2 Sr at 2.35 Å."}}, "hops": [{"hop": 1, "between": ["A", "B"], "largest_moves": "Li by 2.7 Å", "r2SCAN_energies_along_it_eV": [0.0, 0.02, 0.02, 0.27, 0.72, 0.36, 0.1, 0.06, 0.08], "is_the_highest": true}], "a_sequence_of_hops_that_repeats": [1, 1], "at_the_highest_saddle": "Nearest to the guest are 1 O at 1.67 Å and 3 O at 2.07 to 2.08 Å.", "in_HSE06": "Its value is from another path than this one, which comes close in r²SCAN."}, "r2SCAN_as_relaxed_by_sites_in_the_supercell_eV": {"80": 0.71, "270": 0.72, "80, for the larger cell's form and saddle": 0.73}, "structures": {"about": "The cells are the host's r²SCAN ones. The atoms are those within 4.5 Å of the guest, in Å from it, as r²SCAN relaxed them. The saddle needn't lie beside the lowest form.", "space_group": "I4/mcm (140)", "conventional_cell_ang": [[5.518, 0.0, 0.0], [0.0, 5.518, 0.0], [0.0, 0.0, 7.827]], "supercell_ang": [[-16.554, 0.0, 0.0], [0.0, 16.554, 0.0], [8.277, -8.277, -11.741]], "lowest_form": ["Li 0.00 0.00 0.00", "O 1.33 -1.32 -0.05", "O -1.33 1.33 0.13", "O -1.35 -1.34 -0.07", "O 1.34 1.34 0.15", "Sr 0.02 0.01 2.35", "Sr 0.03 0.03 -2.37", "Ti -2.75 0.03 -0.05", "Ti 0.03 -2.76 -0.06", "Ti 0.03 2.79 -0.05", "Ti 2.79 0.02 -0.06", "O 0.02 2.62 -1.94", "O -0.01 -2.62 2.00", "O 2.72 0.13 -1.95", "O -2.75 0.13 -1.94", "O -2.74 -0.11 2.01", "O 2.77 -0.10 2.01", "O 0.02 -2.86 -1.95", "O 0.00 2.89 2.01", "O -1.37 -1.37 -3.86", "Sr -2.73 -2.74 1.93", "O 1.40 -4.09 0.11", "O 4.10 -1.39 -0.07", "Sr -2.72 2.76 1.93", "O -1.40 4.10 -0.07", "O -4.10 1.41 0.11", "O -1.36 -4.12 0.10", "Sr -2.72 -2.73 -2.00", "O -4.13 -1.36 -0.05", "Sr 2.77 -2.74 1.93", "O 4.13 1.38 0.09", "O 1.41 -1.40 -3.87", "O 1.37 4.13 -0.06", "Sr 2.77 2.76 1.93", "O 1.37 1.39 3.91", "Sr 2.78 -2.73 -2.00", "Sr -2.73 2.78 -2.00", "O -1.40 1.42 3.90", "Sr 2.79 2.78 -2.00", "O -1.39 1.40 -4.00", "O 1.36 1.36 -4.04", "O -1.35 -1.33 4.06", "O 1.39 -1.38 4.04"], "highest_saddle": ["Li 0.00 0.00 0.00", "O 0.86 -0.81 1.17", "O -0.58 -1.64 -1.12", "O -1.90 -0.34 0.76", "O 0.36 1.92 0.73", "O 1.71 0.59 -1.13", "Sr -1.10 1.09 -1.51", "Ti 2.08 0.77 0.95", "Ti -0.80 -2.09 0.93", "Sr 1.99 -2.02 -1.08", "Sr -0.78 0.77 2.85", "O -2.34 2.36 0.70", "O 0.53 -0.50 -3.35", "O 0.45 -3.48 0.77", "O -0.94 -2.09 2.78", "O 2.11 1.00 2.79", "Ti 1.89 0.76 -3.01", "O 3.52 -0.42 0.82", "Ti -0.80 3.46 0.84", "Ti -0.80 -1.93 -3.00", "Ti -3.50 0.76 0.84", "O 0.59 2.23 -3.11", "O -3.60 0.80 -1.20", "O -2.21 -0.56 -3.15", "O -0.80 3.63 -1.20", "O -2.27 -3.19 0.63", "O 3.21 2.29 0.64", "Sr 2.02 -2.04 2.89", "Sr 1.91 3.55 -1.15", "Sr -3.58 -1.94 -1.15", "O -2.22 2.25 -3.18", "O -0.82 3.47 2.74"]}, "warnings_in_any_run_including_those_set_aside": {"cutoff_below_recommended": "The cutoff of 420 eV is below the recommended 500 eV.", "neb_end_point": "The last end point is at least 0.021 eV higher than another geometry on the same side of the energy maximum, so the barrier from this end point is underestimated.", "lost_moment": "An atom or the cell lost its initial magnetic moment."}, "run_times": ["a first look at one charge, with several r²SCAN relaxations side by side, in our DFT code (81 atoms): 201 s on 16 vCPUs (AMD EPYC).", "a stretch of the search, which is many r²SCAN relaxations and elastic bands, in our DFT code, 4 runs (81 to 271 atoms): 519 to 7,044 s each on 16 vCPUs (AMD EPYC).", "r²SCAN single point, in our DFT code, 2 runs (81 atoms): 16 to 17 s each on 16 vCPUs (AMD EPYC).", "r²SCAN single point, at the higher cutoff and on the finer mesh, in our DFT code, 5 runs (271 atoms): 348 to 424 s each on 16 vCPUs (AMD EPYC).", "relaxations in r²SCAN and then in HSE06, in our DFT code, 2 runs (81 atoms): 87 to 120 s each on 16 vCPUs (AMD EPYC).", "elastic bands in r²SCAN and then in HSE06, with their ends' relaxations, in our DFT code, 3 runs (81 atoms): 593 to 684 s each on 16 vCPUs (AMD EPYC).", "HSE06 single point, in our DFT code (81 atoms): 77 s on 16 vCPUs (AMD EPYC).", "r²SCAN single points that test a closed shell against spin-polarised states, in our DFT code, 3 runs (81 to 271 atoms): 47 to 471 s each on 16 vCPUs (AMD EPYC)."]}